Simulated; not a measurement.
{"formula": "Hf3Ni2Cu4", "space_group": "P-62m", "property": "electric field gradients and quadrupole couplings", "method": {"name": "r²SCAN", "program": "our DFT code", "known_error": "In our tests on 74 crystals, 83 quadrupole couplings of various elements lay typically 10% from the measured ones, and within 25% four times in five, though small ones can be far off."}, "notes": ["The gradients are for atoms at rest. Vzz is the tensor's principal value of largest size. A coupling is the size of eQVzz/h, for the isotope's tabulated quadrupole moment Q (Stone, IAEA, INDC(NDS)-0833, 2021). A site's number counts its element's sites in the structure's order.", "Spin–orbit coupling is left out, which can move the gradients at and beside Hf. In our tests it moved some heavy elements' by next to nothing, and Bi's in Bi₂Se₃ by over half.", "The gradient at Ni is less sure than the known error says. In our repeats of gradients over 0.3 × 10²¹ V/m² that passed our other checks, our DFT code's and VASP's sizes differed by over a quarter at 17 of 48 sites of Ni and 12 of 44 of Ir, against 4% of all others."], "caution": "Some of these results are doubtful; see the notes after them.", "values": {"sites": {"Hf": {"Vzz_1e21_V_per_m2": -8.62, "asymmetry": 0.5, "isotope": "177Hf", "quadrupole_coupling_size_MHz": 702, "highest_NQR_line_MHz": 147}, "Ni": {"Vzz_1e21_V_per_m2": 5.87, "asymmetry": 0.0, "isotope": "61Ni", "quadrupole_coupling_size_MHz": 23.0, "highest_NQR_line_MHz": 11.5}, "Cu1": {"Vzz_1e21_V_per_m2": -1.67, "asymmetry": 0.0, "Vzz_axis": "along c", "isotope": "63Cu", "quadrupole_coupling_size_MHz": 8.87, "highest_NQR_line_MHz": 4.44}, "Cu2": {"Vzz_1e21_V_per_m2": 2.07, "asymmetry": 0.95, "Vzz_axis": "along c", "isotope": "63Cu", "quadrupole_coupling_size_MHz": 11.0, "highest_NQR_line_MHz": 6.28}}}, "structure": {"cell": {"a": 6.74, "c": 3.334}, "sites": [["Hf", "3f", 0.4092, 0, 0], ["Ni", "2d", "1/3", "2/3", 0.5], ["Cu", "1a", 0, 0, 0], ["Cu", "3g", 0.7408, 0, 0.5]], "relaxed_in": "r²SCAN", "starting_structure": "a guess, made by putting other elements into another crystal's structure, and relaxing or resizing it with learned potentials"}, "ground_state": {"method": "r²SCAN", "program": "our DFT code", "energy_above_hull_meV_per_atom": 8, "magnetic_order": "none"}, "notes_on_the_results": {"notes": ["By Löwdin's projections, Cu1's d orbitals hold 9.74 electrons, and dxy + dx²−y² − (dxz + dyz)/2 − dz² is −0.04, with z along the axis of Vzz; Cu2's d orbitals hold 9.68 electrons, and dxy + dx²−y² − (dxz + dyz)/2 − dz² is 0.00, with z along the axis of Vzz. These counts move charge from anions to cations, so they compare only between sites with like neighbours, and to about 0.03 electron. A positive imbalance makes Vzz more positive, but uneven p orbitals, which aren't counted, often outweigh it.", "At Hf and Ni, a coarser mesh of k-points may change the gradient by up to a quarter, or by 0.04 × 10²¹ V/m² where it is small.", "Where the asymmetry is near 1, Vzz's sign and axis say little."]}, "run_times": {"this_property": ["Our DFT code, r²SCAN single point with electric field gradients (9 atoms, 3,456 k-points): 54 s on 16 vCPUs (AMD EPYC).", "Our DFT code, r²SCAN single point with electric field gradients (9 atoms, 1,900 k-points): 1.8 min on 4 vCPUs (AMD EPYC).", "Our DFT code, r²SCAN single point (9 atoms, 960 k-points): 78 s on 4 vCPUs (AMD EPYC).", "Together these used 27 vCPU-minutes."]}}